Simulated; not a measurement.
{"formula": "MnRh2Se4", "space_group": "Fd-3m", "property": "magnetocrystalline anisotropy and orbital moments", "method": {"name": "r²SCAN with spin–orbit coupling, by second variation with a local stand-in for r²SCAN's exchange–correlation kernel in the spins' response", "program": "dft", "known_error": "We haven't tested its orbital moments against measurements."}, "notes": ["The crystal and its order are cubic, so to second order in the coupling no direction is favoured. The fourth-order constant that is left isn't calculated.", "Orbital moments are means over a site's atoms, within atomic spheres, in second variation, and positive where parallel to the atom's spin.", "The finest k-mesh has 64 points, with 161 empty bands and a smearing of 0.05 eV.", "The remaining notes are on the crystal's structure and ground state.", "r²SCAN can choose the wrong magnetic order, or give one to a crystal that really has none."], "caution": "The crystal's structure or ground state is in some doubt; see the notes after the results.", "values": {"anisotropy_constant_MJ_per_m3": null, "orbital_moments_μB": {"spins along a": {"Mn": 0.016}}}, "structure": {"origin_choice": 2, "cell": {"a": 10.517}, "sites": [["Mn", "8a", 0.125, 0.125, 0.125], ["Rh", "16d", 0.5, 0.5, 0.5], ["Se", "32e", 0.2632, 0.2632, 0.2632]], "relaxed_in": "r²SCAN", "starting_structure": "a calculated one from the Alexandria database"}, "ground_state": {"method": "r²SCAN", "program": "dft", "energy_above_hull_meV_per_atom": 0, "magnetic_order": "antiferromagnetic"}, "notes_on_the_results": {"notes": ["In the calculated order, spins are opposed in all of the Mn–Mn pairs at 4.55 Å. The real crystal's pattern can be another.", "Spin–orbit coupling is added to the collinear state by second variation. In r²SCAN the spin moments within atomic spheres are Mn ±4.13, Se ±0.04 μB. Without spin–orbit coupling, and on a rough k-mesh, the gap is about 0.7 eV.", "The remaining notes are on the crystal's structure and ground state.", "Without a U, the gap in r²SCAN of a compound with moments on an open d shell can be several times too narrow."]}, "run_times": {"this_property": ["r²SCAN single point with force-theorem magnetic anisotropy (14 atoms, 4×4×4 k-mesh, spin-polarised): 2.2 min on 4 vCPUs (AMD EPYC)."]}}